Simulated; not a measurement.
{"material": "amorphous Ba₂In₂O₅ on 4H-SiC", "family": "amorphous insulators on GaN and silicon carbide", "design": {"channel": "4H-SiC", "host": "In", "guest": "Ba", "share": 0.5, "nitrogen": 0}, "what": "one periodic stack of amorphous Ba₂In₂O₅ and 4H-SiC(0001), with two interfaces", "formula": "Ba22In22C120H24O67Si120", "method": "Quenched from the melt with the learned potential PET-MAD, and partly relaxed in r²SCAN with the channel's inner planes held. The barriers use this stack's line-up, HSE06 edges for the channel, and dielectric-dependent PBE0 edges for the vibrating glass. The channel is two mirrored halves, whose backs are capped with hydrogen and face each other across a gap.", "check_against_measurements": {"summary": "Barriers for holes were compared with 18 photoemission values from three groups, mostly of simple oxides on GaN. A change of insulator within one group's values was 0.63 eV off, against 1.03 eV for predicting no change, but among the metal oxides alone it was hardly better than predicting no change. Barriers for electrons failed the same check (1.6 eV off, no better than no change), and oxynitrides, the interface's own dipole and the other properties are unchecked.", "properties": {"barrier for holes": {"bar": "missed, with an error in a change of 0.63 eV, where 0.5 was allowed and predicting no change gives 1.03", "least_change_taken_as_resolved": "0.65 eV"}}, "failed": {"barrier for electrons": "an error in a change of 1.63 eV, against a bar of 0.50 and 1.60 for predicting no change"}}, "caveats": ["The hybrid's gaps of these glasses can miss those of real films by about 2 eV either way. Silica's is 9.9 eV against a measured 8.9 (Afanas'ev and Stesmans, 2000), and MgO's barriers on GaN are 2.3 eV for holes and 0.1 for electrons, against a measured 1.2 and 2.8 (Supardan and colleagues, 2019)."], "caution": "Some of these results are doubtful; see the notes after them.", "quench_ps": 13.8, "barriers_ev": {"electrons": -0.518, "holes": 1.173}, "r2scan_gap_at_one_k_point_ev": 1.19, "largest_force_left_ev_angstrom": 0.247, "structure_from_learned_potential": {"lattice_angstrom": [[9.228, 5.328, 0.0], [-9.228, 5.328, 0.0], [0.0, 0.0, 49.328]], "sites_fractional": [["Si", 0.9984, 0.5034, 0.5581], ["Si", 0.1678, 0.835, 0.5565], ["Si", 0.999, 0.0018, 0.5566], ["Si", 0.1646, 0.3333, 0.5572], ["Si", 0.334, 0.6661, 0.5572], ["Si", 0.3338, 0.1714, 0.5566], ["Si", 0.5055, 0.5022, 0.5562], ["Si", 0.6677, 0.8353, 0.5581], ["Si", 0.4957, 0.9997, 0.5557], ["Si", 0.6667, 0.3352, 0.5525], ["Si", 0.8355, 0.672, 0.5545], ["Si", 0.8329, 0.1689, 0.555], ["C", 0.1669, 0.6667, 0.5437], ["C", 0.3319, 0.0021, 0.5428], ["C", 0.1651, 0.1679, 0.5431], ["C", 0.3346, 0.4994, 0.5439], ["C", 0.5005, 0.8337, 0.5437], ["C", 0.4994, 0.335, 0.5415], ["C", 0.6682, 0.6712, 0.5427], ["C", 0.832, 0.0009, 0.543], ["C", 0.6652, 0.1659, 0.5423], ["C", 0.8364, 0.5047, 0.5419], ["C", 0.0021, 0.8372, 0.5427], ["C", 0.9997, 0.3373, 0.5435], ["Si", 0.1664, 0.6662, 0.5055], ["Si", 0.3326, 0.0002, 0.505], ["Si", 0.1663, 0.1669, 0.5052], ["Si", 0.3334, 0.4995, 0.5055], ["Si", 0.5001, 0.833, 0.5054], ["Si", 0.4996, 0.3336, 0.5043], ["Si", 0.6666, 0.6678, 0.5049], ["Si", 0.8329, 0.9997, 0.5051], ["Si", 0.6662, 0.1663, 0.5044], ["Si", 0.8342, 0.5008, 0.5044], ["Si", 0.0007, 0.8344, 0.5049], ["Si", 0.0005, 0.3346, 0.5053], ["C", 0.1667, 0.5, 0.4919], ["C", 0.3333, 0.8333, 0.4919], ["C", 0.1667, 1.0, 0.4919], ["C", 0.3333, 0.3333, 0.4919], ["C", 0.5, 0.6667, 0.4919], ["C", 0.5, 0.1667, 0.4919], ["C", 0.6667, 0.5, 0.4919], ["C", 0.8333, 0.8333, 0.4919], ["C", 0.6667, 1.0, 0.4919], ["C", 0.8333, 0.3333, 0.4919], ["C", 0.0, 0.6667, 0.4919], ["C", 0.0, 0.1667, 0.4919], ["Si", 0.1667, 0.5, 0.4535], ["Si", 0.3333, 0.8333, 0.4535], ["Si", 0.1667, 1.0, 0.4535], ["Si", 0.3333, 0.3333, 0.4535], ["Si", 0.5, 0.6667, 0.4535], ["Si", 0.5, 0.1667, 0.4535], ["Si", 0.6667, 0.5, 0.4535], ["Si", 0.8333, 0.8333, 0.4535], ["Si", 0.6667, 1.0, 0.4535], ["Si", 0.8333, 0.3333, 0.4535], ["Si", 0.0, 0.6667, 0.4535], ["Si", 0.0, 0.1667, 0.4535], ["C", 0.1667, 0.6667, 0.4407], ["C", 0.3333, 0.0, 0.4407], ["C", 0.1667, 0.1667, 0.4407], ["C", 0.3333, 0.5, 0.4407], ["C", 0.5, 0.8333, 0.4407], ["C", 0.5, 0.3333, 0.4407], ["C", 0.6667, 0.6667, 0.4407], ["C", 0.8333, 0.0, 0.4407], ["C", 0.6667, 0.1667, 0.4407], ["C", 0.8333, 0.5, 0.4407], ["C", 0.0, 0.8333, 0.4407], ["C", 0.0, 0.3333, 0.4407], ["Si", 0.1667, 0.6667, 0.4024], ["Si", 0.3333, 0.0, 0.4024], ["Si", 0.1667, 0.1667, 0.4024], ["Si", 0.3333, 0.5, 0.4024], ["Si", 0.5, 0.8333, 0.4024], ["Si", 0.5, 0.3333, 0.4024], ["Si", 0.6667, 0.6667, 0.4024], ["Si", 0.8333, 0.0, 0.4024], ["Si", 0.6667, 0.1667, 0.4024], ["Si", 0.8333, 0.5, 0.4024], ["Si", 0.0, 0.8333, 0.4024], ["Si", 0.0, 0.3333, 0.4024], ["C", 1.0, 0.5, 0.3898], ["C", 0.1667, 0.8333, 0.3898], ["C", 0.0, 0.0, 0.3898], ["C", 0.1667, 0.3333, 0.3898], ["C", 0.3333, 0.6667, 0.3898], ["C", 0.3333, 0.1667, 0.3898], ["C", 0.5, 0.5, 0.3898], ["C", 0.6667, 0.8333, 0.3898], ["C", 0.5, 1.0, 0.3898], ["C", 0.6667, 0.3333, 0.3898], ["C", 0.8333, 0.6667, 0.3898], ["C", 0.8333, 0.1667, 0.3898], ["Si", 1.0, 0.5, 0.3514], ["Si", 0.1667, 0.8333, 0.3514], ["Si", 0.0, 0.0, 0.3514], ["Si", 0.1667, 0.3333, 0.3514], ["Si", 0.3333, 0.6667, 0.3514], ["Si", 0.3333, 0.1667, 0.3514], ["Si", 0.5, 0.5, 0.3514], ["Si", 0.6667, 0.8333, 0.3514], ["Si", 0.5, 1.0, 0.3514], ["Si", 0.6667, 0.3333, 0.3514], ["Si", 0.8333, 0.6667, 0.3514], ["Si", 0.8333, 0.1667, 0.3514], ["C", 0.1667, 0.6667, 0.3386], ["C", 0.3333, 0.0, 0.3386], ["C", 0.1667, 0.1667, 0.3386], ["C", 0.3333, 0.5, 0.3386], ["C", 0.5, 0.8333, 0.3386], ["C", 0.5, 0.3333, 0.3386], ["C", 0.6667, 0.6667, 0.3386], ["C", 0.8333, 0.0, 0.3386], ["C", 0.6667, 0.1667, 0.3386], ["C", 0.8333, 0.5, 0.3386], ["C", 0.0, 0.8333, 0.3386], ["C", 0.0, 0.3333, 0.3386], ["H", 0.1667, 0.6667, 0.3169], ["H", 0.3333, 0.0, 0.3169], ["H", 0.1667, 0.1667, 0.3169], ["H", 0.3333, 0.5, 0.3169], ["H", 0.5, 0.8333, 0.3169], ["H", 0.5, 0.3333, 0.3169], ["H", 0.6667, 0.6667, 0.3169], ["H", 0.8333, 0.0, 0.3169], ["H", 0.6667, 0.1667, 0.3169], ["H", 0.8333, 0.5, 0.3169], ["H", 0.0, 0.8333, 0.3169], ["H", 0.0, 0.3333, 0.3169], ["Si", 0.0011, 0.5028, 0.9996], ["Si", 0.1694, 0.8374, 0.9988], ["Si", 0.003, 0.0019, 0.9987], ["Si", 0.1682, 0.3336, 0.0074], ["Si", 0.336, 0.6709, 0.9996], ["Si", 0.3361, 0.1684, 0.9994], ["Si", 0.5025, 0.5016, 0.9995], ["Si", 0.6702, 0.8339, 0.9996], ["Si", 0.5022, 0.9996, 0.9982], ["Si", 0.6697, 0.3323, 0.0004], ["Si", 0.8355, 0.6667, 0.9982], ["Si", 0.8357, 0.166, 0.9993], ["C", 0.1685, 0.6691, 0.0118], ["C", 0.3357, 0.0016, 0.0121], ["C", 0.1688, 0.1667, 0.0134], ["C", 0.3357, 0.503, 0.0128], ["C", 0.5023, 0.8335, 0.0125], ["C", 0.5021, 0.335, 0.0122], ["C", 0.6685, 0.6664, 0.0123], ["C", 0.8365, 0.001, 0.0122], ["C", 0.669, 0.1651, 0.0124], ["C", 0.8356, 0.5008, 0.0127], ["C", 0.0021, 0.8352, 0.0119], ["C", 0.0009, 0.3353, 0.0129], ["Si", 0.1669, 0.6679, 0.0506], ["Si", 0.334, 0.0002, 0.0505], ["Si", 0.1668, 0.1655, 0.0518], ["Si", 0.3346, 0.5015, 0.0518], ["Si", 0.5004, 0.8338, 0.0507], ["Si", 0.5008, 0.3337, 0.0507], ["Si", 0.6674, 0.6665, 0.0506], ["Si", 0.8334, 0.9996, 0.0506], ["Si", 0.6666, 0.1656, 0.0506], ["Si", 0.8338, 0.5006, 0.0508], ["Si", 0.0001, 0.8334, 0.0504], ["Si", 0.9991, 0.3336, 0.0518], ["C", 0.1667, 0.5, 0.0637], ["C", 0.3333, 0.8333, 0.0637], ["C", 0.1667, 1.0, 0.0637], ["C", 0.3333, 0.3333, 0.0637], ["C", 0.5, 0.6667, 0.0637], ["C", 0.5, 0.1667, 0.0637], ["C", 0.6667, 0.5, 0.0637], ["C", 0.8333, 0.8333, 0.0637], ["C", 0.6667, 1.0, 0.0637], ["C", 0.8333, 0.3333, 0.0637], ["C", 0.0, 0.6667, 0.0637], ["C", 0.0, 0.1667, 0.0637], ["Si", 0.1667, 0.5, 0.1021], ["Si", 0.3333, 0.8333, 0.1021], ["Si", 0.1667, 1.0, 0.1021], ["Si", 0.3333, 0.3333, 0.1021], ["Si", 0.5, 0.6667, 0.1021], ["Si", 0.5, 0.1667, 0.1021], ["Si", 0.6667, 0.5, 0.1021], ["Si", 0.8333, 0.8333, 0.1021], ["Si", 0.6667, 1.0, 0.1021], ["Si", 0.8333, 0.3333, 0.1021], ["Si", 0.0, 0.6667, 0.1021], ["Si", 0.0, 0.1667, 0.1021], ["C", 0.1667, 0.6667, 0.1149], ["C", 0.3333, 0.0, 0.1149], ["C", 0.1667, 0.1667, 0.1149], ["C", 0.3333, 0.5, 0.1149], ["C", 0.5, 0.8333, 0.1149], ["C", 0.5, 0.3333, 0.1149], ["C", 0.6667, 0.6667, 0.1149], ["C", 0.8333, 0.0, 0.1149], ["C", 0.6667, 0.1667, 0.1149], ["C", 0.8333, 0.5, 0.1149], ["C", 0.0, 0.8333, 0.1149], ["C", 0.0, 0.3333, 0.1149], ["Si", 0.1667, 0.6667, 0.1531], ["Si", 0.3333, 0.0, 0.1531], ["Si", 0.1667, 0.1667, 0.1531], ["Si", 0.3333, 0.5, 0.1531], ["Si", 0.5, 0.8333, 0.1531], ["Si", 0.5, 0.3333, 0.1531], ["Si", 0.6667, 0.6667, 0.1531], ["Si", 0.8333, 0.0, 0.1531], ["Si", 0.6667, 0.1667, 0.1531], ["Si", 0.8333, 0.5, 0.1531], ["Si", 0.0, 0.8333, 0.1531], ["Si", 0.0, 0.3333, 0.1531], ["C", 1.0, 0.5, 0.1658], ["C", 0.1667, 0.8333, 0.1658], ["C", 0.0, 0.0, 0.1658], ["C", 0.1667, 0.3333, 0.1658], ["C", 0.3333, 0.6667, 0.1658], ["C", 0.3333, 0.1667, 0.1658], ["C", 0.5, 0.5, 0.1658], ["C", 0.6667, 0.8333, 0.1658], ["C", 0.5, 1.0, 0.1658], ["C", 0.6667, 0.3333, 0.1658], ["C", 0.8333, 0.6667, 0.1658], ["C", 0.8333, 0.1667, 0.1658], ["Si", 1.0, 0.5, 0.2042], ["Si", 0.1667, 0.8333, 0.2042], ["Si", 0.0, 0.0, 0.2042], ["Si", 0.1667, 0.3333, 0.2042], ["Si", 0.3333, 0.6667, 0.2042], ["Si", 0.3333, 0.1667, 0.2042], ["Si", 0.5, 0.5, 0.2042], ["Si", 0.6667, 0.8333, 0.2042], ["Si", 0.5, 1.0, 0.2042], ["Si", 0.6667, 0.3333, 0.2042], ["Si", 0.8333, 0.6667, 0.2042], ["Si", 0.8333, 0.1667, 0.2042], ["C", 0.1667, 0.6667, 0.217], ["C", 0.3333, 0.0, 0.217], ["C", 0.1667, 0.1667, 0.217], ["C", 0.3333, 0.5, 0.217], ["C", 0.5, 0.8333, 0.217], ["C", 0.5, 0.3333, 0.217], ["C", 0.6667, 0.6667, 0.217], ["C", 0.8333, 0.0, 0.217], ["C", 0.6667, 0.1667, 0.217], ["C", 0.8333, 0.5, 0.217], ["C", 0.0, 0.8333, 0.217], ["C", 0.0, 0.3333, 0.217], ["H", 0.1667, 0.6667, 0.2386], ["H", 0.3333, 0.0, 0.2386], ["H", 0.1667, 0.1667, 0.2386], ["H", 0.3333, 0.5, 0.2386], ["H", 0.5, 0.8333, 0.2386], ["H", 0.5, 0.3333, 0.2386], ["H", 0.6667, 0.6667, 0.2386], ["H", 0.8333, 0.0, 0.2386], ["H", 0.6667, 0.1667, 0.2386], ["H", 0.8333, 0.5, 0.2386], ["H", 0.0, 0.8333, 0.2386], ["H", 0.0, 0.3333, 0.2386], ["O", 0.8099, 0.4147, 0.691], ["O", 0.1148, 0.3339, 0.7775], ["Ba", 0.5075, 0.6093, 0.6978], ["Ba", 0.4062, 0.8487, 0.7467], ["O", 0.7792, 0.7987, 0.7267], ["Ba", 0.9972, 0.4336, 0.8748], ["O", 0.3268, 0.1744, 0.967], ["In", 0.7425, 0.2464, 0.7197], ["O", 0.6011, 0.2475, 0.629], ["O", 0.5312, 0.1541, 0.7325], ["In", 0.6515, 0.0891, 0.6158], ["In", 0.3812, 0.1827, 0.7079], ["O", 0.6292, 0.2576, 0.7922], ["O", 0.8282, 0.1718, 0.588], ["O", 0.8825, 0.3899, 0.7482], ["O", 0.8568, 0.1804, 0.9666], ["O", 0.4881, 0.9996, 0.5883], ["O", 0.9802, 0.5067, 0.5909], ["O", 0.7998, 0.1084, 0.7016], ["Ba", 0.4916, 0.0119, 0.8136], ["O", 0.5781, 0.8287, 0.7862], ["O", 0.8377, 0.4895, 0.9155], ["O", 0.007, 0.8523, 0.9157], ["O", 0.112, 0.1949, 0.6473], ["O", 0.3533, 0.0262, 0.916], ["Ba", 0.8971, 0.6307, 0.7273], ["O", 0.4051, 0.5365, 0.9088], ["Ba", 0.5695, 0.3948, 0.8296], ["Ba", 0.3451, 0.5774, 0.8036], ["In", 0.292, 0.3598, 0.7486], ["O", 0.0191, 0.0209, 0.9662], ["O", 0.6699, 0.3258, 0.9677], ["O", 0.671, 0.8364, 0.5913], ["Ba", 0.7975, 0.6511, 0.878], ["O", 0.7364, 0.5832, 0.776], ["O", 0.4935, 0.9304, 0.6432], ["O", 0.9071, 0.9267, 0.7864], ["Ba", 0.2921, 0.0245, 0.6276], ["Ba", 0.9558, 0.0997, 0.7436], ["In", 0.351, 0.8518, 0.9367], ["O", 0.7335, 0.1442, 0.8404], ["In", 0.3207, 0.3321, 0.8803], ["In", 0.2766, 0.8041, 0.6828], ["O", 0.3364, 0.5726, 0.656], ["Ba", 0.5146, 0.3391, 0.9316], ["Ba", 0.848, 0.9965, 0.928], ["O", 0.987, 0.8427, 0.6363], ["O", 0.3454, 0.1103, 0.8371], ["Ba", 0.9812, 0.7332, 0.8051], ["In", 0.5745, 0.3605, 0.7643], ["Ba", 0.1618, 0.1551, 0.813], ["In", 0.9946, 0.6738, 0.9378], ["In", 0.7798, 0.7772, 0.6205], ["In", 0.1789, 0.0293, 0.9376], ["In", 0.5134, 0.6799, 0.943], ["Ba", 0.0567, 0.3957, 0.6729], ["Ba", 0.5938, 0.1166, 0.883], ["O", 0.1683, 0.8331, 0.5891], ["In", 0.3647, 0.7234, 0.6275], ["O", 0.5345, 0.8389, 0.9145], ["Ba", 0.9968, 0.9763, 0.6783], ["O", 0.2584, 0.9892, 0.6843], ["O", 0.1962, 0.2079, 0.9134], ["O", 0.677, 0.8344, 0.9666], ["In", 0.0094, 0.682, 0.6162], ["O", 0.8363, 0.6696, 0.5875], ["O", 0.3426, 0.1886, 0.5886], ["O", 0.9874, 0.9965, 0.5894], ["O", 0.3999, 0.3593, 0.7869], ["In", 0.1249, 0.5084, 0.7463], ["O", 0.2146, 0.3771, 0.851], ["Ba", 0.8892, 0.3495, 0.8019], ["O", 0.1496, 0.6706, 0.7143], ["O", 0.3658, 0.5884, 0.7487], ["O", 0.175, 0.7136, 0.6446], ["O", 0.1522, 0.3264, 0.5899], ["O", 0.1722, 0.8394, 0.9651], ["O", 0.4561, 0.3251, 0.6738], ["O", 0.882, 0.5276, 0.8423], ["O", 0.1743, 0.6715, 0.9164], ["O", 0.4971, 0.4009, 0.7293], ["O", 0.5836, 0.6648, 0.8529], ["O", 0.8565, 0.2287, 0.9093], ["In", 0.6617, 0.384, 0.6624], ["O", 0.9663, 0.8705, 0.847], ["Ba", 0.1938, 0.9045, 0.872], ["In", 0.8239, 0.3275, 0.9424], ["O", 0.8132, 0.1138, 0.642], ["O", 0.3366, 0.6658, 0.966], ["O", 0.8376, 0.6623, 0.9657], ["O", 0.7076, 0.8016, 0.6591], ["O", 0.501, 0.9914, 0.9657], ["In", 0.4519, 0.7021, 0.8784], ["Ba", 0.1678, 0.4058, 0.9398], ["Ba", 0.3551, 0.3852, 0.6273], ["O", 0.2076, 0.1423, 0.7332], ["O", 0.4851, 0.5028, 0.9665], ["O", 0.3336, 0.6515, 0.5895], ["O", 0.1357, 0.3622, 0.7184], ["O", 0.3993, 0.831, 0.8564], ["Ba", 0.7649, 0.9181, 0.8309], ["O", 0.761, 0.5526, 0.6341], ["In", 0.9863, 0.157, 0.6135], ["O", 0.1521, 0.6543, 0.7786], ["In", 0.6597, 0.9605, 0.6722], ["In", 0.6808, 0.4204, 0.5996], ["In", 0.7119, 0.7654, 0.7667], ["O", 0.5322, 0.5043, 0.5885], ["O", 0.5206, 0.3475, 0.8801], ["O", 0.4773, 0.8463, 0.6982], ["O", 0.0016, 0.4965, 0.9662]]}, "structure_after_r2scan": {"lattice_angstrom": [[9.228, 5.328, 0.0], [-9.228, 5.328, 0.0], [0.0, 0.0, 49.328]], "sites_fractional": [["Si", 0.9964, 0.5008, 0.5577], ["Si", 0.1669, 0.8331, 0.557], ["Si", 0.9979, 0.0012, 0.556], ["Si", 0.1683, 0.3351, 0.5566], ["Si", 0.3348, 0.6645, 0.5574], ["Si", 0.3294, 0.1665, 0.5567], ["Si", 0.5111, 0.4999, 0.5563], ["Si", 0.665, 0.8367, 0.5571], ["Si", 0.492, 0.9963, 0.5555], ["Si", 0.6625, 0.3295, 0.5464], ["Si", 0.8351, 0.6771, 0.5555], ["Si", 0.8374, 0.17, 0.5549], ["C", 0.1654, 0.6644, 0.5443], ["C", 0.3299, 0.0002, 0.543], ["C", 0.1644, 0.1672, 0.5431], ["C", 0.3391, 0.4995, 0.5443], ["C", 0.4981, 0.8328, 0.5434], ["C", 0.4968, 0.3304, 0.5414], ["C", 0.668, 0.6718, 0.5431], ["C", 0.8316, 0.001, 0.5428], ["C", 0.6657, 0.1638, 0.5426], ["C", 0.8309, 0.5028, 0.5432], ["C", 0.002, 0.8361, 0.543], ["C", 0.0015, 0.3381, 0.5433], ["Si", 0.167, 0.6658, 0.5056], ["Si", 0.3315, 0.9991, 0.505], ["Si", 0.1657, 0.1661, 0.5051], ["Si", 0.3348, 0.5002, 0.5055], ["Si", 0.4991, 0.8324, 0.5051], ["Si", 0.498, 0.3323, 0.5033], ["Si", 0.6666, 0.6686, 0.5049], ["Si", 0.8333, 0.9999, 0.5048], ["Si", 0.6662, 0.1648, 0.5036], ["Si", 0.8333, 0.501, 0.5037], ["Si", 0.0007, 0.8347, 0.5049], ["Si", 0.0016, 0.3348, 0.505], ["C", 0.1667, 0.5, 0.4919], ["C", 0.3333, 0.8333, 0.4919], ["C", 0.1667, 1.0, 0.4919], ["C", 0.3333, 0.3333, 0.4919], ["C", 0.5, 0.6667, 0.4919], ["C", 0.5, 0.1667, 0.4919], ["C", 0.6667, 0.5, 0.4919], ["C", 0.8333, 0.8333, 0.4919], ["C", 0.6667, 1.0, 0.4919], ["C", 0.8333, 0.3333, 0.4919], ["C", 0.0, 0.6667, 0.4919], ["C", 0.0, 0.1667, 0.4919], ["Si", 0.1667, 0.5, 0.4535], ["Si", 0.3333, 0.8333, 0.4535], ["Si", 0.1667, 1.0, 0.4535], ["Si", 0.3333, 0.3333, 0.4535], ["Si", 0.5, 0.6667, 0.4535], ["Si", 0.5, 0.1667, 0.4535], ["Si", 0.6667, 0.5, 0.4535], ["Si", 0.8333, 0.8333, 0.4535], ["Si", 0.6667, 1.0, 0.4535], ["Si", 0.8333, 0.3333, 0.4535], ["Si", 0.0, 0.6667, 0.4535], ["Si", 0.0, 0.1667, 0.4535], ["C", 0.1667, 0.6667, 0.4407], ["C", 0.3333, 0.0, 0.4407], ["C", 0.1667, 0.1667, 0.4407], ["C", 0.3333, 0.5, 0.4407], ["C", 0.5, 0.8333, 0.4407], ["C", 0.5, 0.3333, 0.4407], ["C", 0.6667, 0.6667, 0.4407], ["C", 0.8333, 0.0, 0.4407], ["C", 0.6667, 0.1667, 0.4407], ["C", 0.8333, 0.5, 0.4407], ["C", 0.0, 0.8333, 0.4407], ["C", 0.0, 0.3333, 0.4407], ["Si", 0.1667, 0.6667, 0.4024], ["Si", 0.3333, 0.0, 0.4024], ["Si", 0.1667, 0.1667, 0.4024], ["Si", 0.3333, 0.5, 0.4024], ["Si", 0.5, 0.8333, 0.4024], ["Si", 0.5, 0.3333, 0.4024], ["Si", 0.6667, 0.6667, 0.4024], ["Si", 0.8333, 0.0, 0.4024], ["Si", 0.6667, 0.1667, 0.4024], ["Si", 0.8333, 0.5, 0.4024], ["Si", 0.0, 0.8333, 0.4024], ["Si", 0.0, 0.3333, 0.4024], ["C", 1.0, 0.5, 0.3898], ["C", 0.1667, 0.8333, 0.3898], ["C", 0.0, 0.0, 0.3898], ["C", 0.1667, 0.3333, 0.3898], ["C", 0.3333, 0.6667, 0.3898], ["C", 0.3333, 0.1667, 0.3898], ["C", 0.5, 0.5, 0.3898], ["C", 0.6667, 0.8333, 0.3898], ["C", 0.5, 1.0, 0.3898], ["C", 0.6667, 0.3333, 0.3898], ["C", 0.8333, 0.6667, 0.3898], ["C", 0.8333, 0.1667, 0.3898], ["Si", 1.0, 0.5, 0.3514], ["Si", 0.1667, 0.8333, 0.3514], ["Si", 0.0, 0.0, 0.3514], ["Si", 0.1667, 0.3333, 0.3514], ["Si", 0.3333, 0.6667, 0.3514], ["Si", 0.3333, 0.1667, 0.3514], ["Si", 0.5, 0.5, 0.3514], ["Si", 0.6667, 0.8333, 0.3514], ["Si", 0.5, 1.0, 0.3514], ["Si", 0.6667, 0.3333, 0.3514], ["Si", 0.8333, 0.6667, 0.3514], ["Si", 0.8333, 0.1667, 0.3514], ["C", 0.1667, 0.6667, 0.3386], ["C", 0.3333, 0.0, 0.3386], ["C", 0.1667, 0.1667, 0.3386], ["C", 0.3333, 0.5, 0.3386], ["C", 0.5, 0.8333, 0.3386], ["C", 0.5, 0.3333, 0.3386], ["C", 0.6667, 0.6667, 0.3386], ["C", 0.8333, 0.0, 0.3386], ["C", 0.6667, 0.1667, 0.3386], ["C", 0.8333, 0.5, 0.3386], ["C", 0.0, 0.8333, 0.3386], ["C", 0.0, 0.3333, 0.3386], ["H", 0.1667, 0.6667, 0.3169], ["H", 0.3333, 0.0, 0.3169], ["H", 0.1667, 0.1667, 0.3169], ["H", 0.3333, 0.5, 0.3169], ["H", 0.5, 0.8333, 0.3169], ["H", 0.5, 0.3333, 0.3169], ["H", 0.6667, 0.6667, 0.3169], ["H", 0.8333, 0.0, 0.3169], ["H", 0.6667, 0.1667, 0.3169], ["H", 0.8333, 0.5, 0.3169], ["H", 0.0, 0.8333, 0.3169], ["H", 0.0, 0.3333, 0.3169], ["Si", 0.0018, 0.5033, 0.9997], ["Si", 0.1685, 0.8371, 0.999], ["Si", 0.0011, 0.0014, 0.9987], ["Si", 0.1674, 0.3324, 0.0095], ["Si", 0.3345, 0.6705, 0.9994], ["Si", 0.3352, 0.168, 0.9996], ["Si", 0.5018, 0.5, 0.9995], ["Si", 0.6682, 0.8321, 0.9992], ["Si", 0.5016, 0.9991, 0.9983], ["Si", 0.67, 0.3316, 0.0003], ["Si", 0.8346, 0.6658, 0.9984], ["Si", 0.8339, 0.1641, 0.9995], ["C", 0.1683, 0.6692, 0.012], ["C", 0.3352, 0.0014, 0.0121], ["C", 0.1675, 0.1655, 0.0136], ["C", 0.3347, 0.5021, 0.0127], ["C", 0.5014, 0.8327, 0.0124], ["C", 0.5021, 0.3342, 0.0122], ["C", 0.6676, 0.6656, 0.0122], ["C", 0.8346, 0.9992, 0.0121], ["C", 0.6682, 0.1645, 0.0126], ["C", 0.8354, 0.5002, 0.0128], ["C", 0.0013, 0.8349, 0.0118], ["C", 0.0003, 0.3344, 0.013], ["Si", 0.1669, 0.668, 0.0506], ["Si", 0.334, 0.0002, 0.0504], ["Si", 0.1665, 0.165, 0.0521], ["Si", 0.3346, 0.5015, 0.0519], ["Si", 0.5001, 0.8336, 0.0505], ["Si", 0.5011, 0.3335, 0.0506], ["Si", 0.6673, 0.6662, 0.0504], ["Si", 0.8327, 0.9989, 0.0505], ["Si", 0.6663, 0.1652, 0.0506], ["Si", 0.8338, 0.5007, 0.0507], ["Si", 0.9997, 0.8333, 0.0502], ["Si", 0.9987, 0.3334, 0.0519], ["C", 0.1667, 0.5, 0.0637], ["C", 0.3333, 0.8333, 0.0637], ["C", 0.1667, 1.0, 0.0637], ["C", 0.3333, 0.3333, 0.0637], ["C", 0.5, 0.6667, 0.0637], ["C", 0.5, 0.1667, 0.0637], ["C", 0.6667, 0.5, 0.0637], ["C", 0.8333, 0.8333, 0.0637], ["C", 0.6667, 1.0, 0.0637], ["C", 0.8333, 0.3333, 0.0637], ["C", 0.0, 0.6667, 0.0637], ["C", 0.0, 0.1667, 0.0637], ["Si", 0.1667, 0.5, 0.1021], ["Si", 0.3333, 0.8333, 0.1021], ["Si", 0.1667, 1.0, 0.1021], ["Si", 0.3333, 0.3333, 0.1021], ["Si", 0.5, 0.6667, 0.1021], ["Si", 0.5, 0.1667, 0.1021], ["Si", 0.6667, 0.5, 0.1021], ["Si", 0.8333, 0.8333, 0.1021], ["Si", 0.6667, 1.0, 0.1021], ["Si", 0.8333, 0.3333, 0.1021], ["Si", 0.0, 0.6667, 0.1021], ["Si", 0.0, 0.1667, 0.1021], ["C", 0.1667, 0.6667, 0.1149], ["C", 0.3333, 0.0, 0.1149], ["C", 0.1667, 0.1667, 0.1149], ["C", 0.3333, 0.5, 0.1149], ["C", 0.5, 0.8333, 0.1149], ["C", 0.5, 0.3333, 0.1149], ["C", 0.6667, 0.6667, 0.1149], ["C", 0.8333, 0.0, 0.1149], ["C", 0.6667, 0.1667, 0.1149], ["C", 0.8333, 0.5, 0.1149], ["C", 0.0, 0.8333, 0.1149], ["C", 0.0, 0.3333, 0.1149], ["Si", 0.1667, 0.6667, 0.1531], ["Si", 0.3333, 0.0, 0.1531], ["Si", 0.1667, 0.1667, 0.1531], ["Si", 0.3333, 0.5, 0.1531], ["Si", 0.5, 0.8333, 0.1531], ["Si", 0.5, 0.3333, 0.1531], ["Si", 0.6667, 0.6667, 0.1531], ["Si", 0.8333, 0.0, 0.1531], ["Si", 0.6667, 0.1667, 0.1531], ["Si", 0.8333, 0.5, 0.1531], ["Si", 0.0, 0.8333, 0.1531], ["Si", 0.0, 0.3333, 0.1531], ["C", 1.0, 0.5, 0.1658], ["C", 0.1667, 0.8333, 0.1658], ["C", 0.0, 0.0, 0.1658], ["C", 0.1667, 0.3333, 0.1658], ["C", 0.3333, 0.6667, 0.1658], ["C", 0.3333, 0.1667, 0.1658], ["C", 0.5, 0.5, 0.1658], ["C", 0.6667, 0.8333, 0.1658], ["C", 0.5, 1.0, 0.1658], ["C", 0.6667, 0.3333, 0.1658], ["C", 0.8333, 0.6667, 0.1658], ["C", 0.8333, 0.1667, 0.1658], ["Si", 1.0, 0.5, 0.2042], ["Si", 0.1667, 0.8333, 0.2042], ["Si", 0.0, 0.0, 0.2042], ["Si", 0.1667, 0.3333, 0.2042], ["Si", 0.3333, 0.6667, 0.2042], ["Si", 0.3333, 0.1667, 0.2042], ["Si", 0.5, 0.5, 0.2042], ["Si", 0.6667, 0.8333, 0.2042], ["Si", 0.5, 1.0, 0.2042], ["Si", 0.6667, 0.3333, 0.2042], ["Si", 0.8333, 0.6667, 0.2042], ["Si", 0.8333, 0.1667, 0.2042], ["C", 0.1667, 0.6667, 0.217], ["C", 0.3333, 0.0, 0.217], ["C", 0.1667, 0.1667, 0.217], ["C", 0.3333, 0.5, 0.217], ["C", 0.5, 0.8333, 0.217], ["C", 0.5, 0.3333, 0.217], ["C", 0.6667, 0.6667, 0.217], ["C", 0.8333, 0.0, 0.217], ["C", 0.6667, 0.1667, 0.217], ["C", 0.8333, 0.5, 0.217], ["C", 0.0, 0.8333, 0.217], ["C", 0.0, 0.3333, 0.217], ["H", 0.1667, 0.6667, 0.2386], ["H", 0.3333, 0.0, 0.2386], ["H", 0.1667, 0.1667, 0.2386], ["H", 0.3333, 0.5, 0.2386], ["H", 0.5, 0.8333, 0.2386], ["H", 0.5, 0.3333, 0.2386], ["H", 0.6667, 0.6667, 0.2386], ["H", 0.8333, 0.0, 0.2386], ["H", 0.6667, 0.1667, 0.2386], ["H", 0.8333, 0.5, 0.2386], ["H", 0.0, 0.8333, 0.2386], ["H", 0.0, 0.3333, 0.2386], ["O", 0.8053, 0.3832, 0.691], ["O", 0.1017, 0.3014, 0.7784], ["Ba", 0.5033, 0.5878, 0.6983], ["Ba", 0.4033, 0.82, 0.748], ["O", 0.7573, 0.7651, 0.7269], ["Ba", 0.0557, 0.4788, 0.8761], ["O", 0.321, 0.1758, 0.9673], ["In", 0.7436, 0.2173, 0.7193], ["O", 0.6395, 0.2508, 0.6225], ["O", 0.533, 0.1362, 0.7325], ["In", 0.6591, 0.0606, 0.6131], ["In", 0.3859, 0.167, 0.707], ["O", 0.6126, 0.2194, 0.7929], ["O", 0.8393, 0.1804, 0.5879], ["O", 0.8723, 0.3634, 0.7488], ["O", 0.856, 0.1782, 0.9668], ["O", 0.487, 0.9987, 0.588], ["O", 0.9594, 0.5023, 0.5904], ["O", 0.7982, 0.0806, 0.6996], ["Ba", 0.47, 0.9756, 0.8161], ["O", 0.5704, 0.7965, 0.7875], ["O", 0.8306, 0.4851, 0.9163], ["O", 0.0017, 0.8514, 0.9162], ["O", 0.1231, 0.2186, 0.6475], ["O", 0.3589, 0.0313, 0.917], ["Ba", 0.8808, 0.602, 0.7259], ["O", 0.3895, 0.5259, 0.9088], ["Ba", 0.5611, 0.3781, 0.8273], ["Ba", 0.3262, 0.5518, 0.8051], ["In", 0.2829, 0.3323, 0.7485], ["O", 0.0179, 0.025, 0.9661], ["O", 0.6732, 0.325, 0.9676], ["O", 0.6645, 0.844, 0.5904], ["Ba", 0.7936, 0.6346, 0.8781], ["O", 0.7215, 0.5449, 0.7762], ["O", 0.5024, 0.9276, 0.6428], ["O", 0.8995, 0.8879, 0.7851], ["Ba", 0.3151, 0.0299, 0.6278], ["Ba", 0.9474, 0.0663, 0.7446], ["In", 0.3532, 0.8541, 0.937], ["O", 0.707, 0.098, 0.8406], ["In", 0.3258, 0.3284, 0.8804], ["In", 0.2707, 0.7905, 0.6845], ["O", 0.3317, 0.5671, 0.6567], ["Ba", 0.5141, 0.3321, 0.9323], ["Ba", 0.8412, 0.993, 0.9275], ["O", 0.996, 0.863, 0.637], ["O", 0.3571, 0.1069, 0.8398], ["Ba", 0.9717, 0.6965, 0.8051], ["In", 0.5649, 0.3211, 0.7631], ["Ba", 0.1604, 0.133, 0.8138], ["In", 0.9922, 0.6734, 0.9383], ["In", 0.8005, 0.8267, 0.6201], ["In", 0.1772, 0.0246, 0.9379], ["In", 0.5063, 0.6729, 0.9427], ["Ba", 0.0662, 0.4025, 0.6747], ["Ba", 0.6445, 0.1825, 0.881], ["O", 0.1684, 0.8311, 0.5898], ["In", 0.3628, 0.7179, 0.6282], ["O", 0.5292, 0.8328, 0.9142], ["Ba", 0.0193, 0.0012, 0.6787], ["O", 0.2617, 0.9789, 0.6836], ["O", 0.2004, 0.2018, 0.9129], ["O", 0.672, 0.8297, 0.9662], ["In", 0.0148, 0.696, 0.6189], ["O", 0.8387, 0.6792, 0.589], ["O", 0.3362, 0.1852, 0.5887], ["O", 0.9829, 0.9955, 0.589], ["O", 0.3884, 0.3209, 0.7854], ["In", 0.1124, 0.4795, 0.7476], ["O", 0.2193, 0.3603, 0.8496], ["Ba", 0.8704, 0.3088, 0.8039], ["O", 0.14, 0.6465, 0.7145], ["O", 0.3548, 0.5599, 0.7492], ["O", 0.1799, 0.7173, 0.6453], ["O", 0.1632, 0.3365, 0.5894], ["O", 0.1709, 0.8402, 0.9653], ["O", 0.4646, 0.296, 0.67], ["O", 0.8645, 0.4819, 0.8441], ["O", 0.1722, 0.6824, 0.9162], ["O", 0.4897, 0.3752, 0.7283], ["O", 0.591, 0.6706, 0.8558], ["O", 0.9011, 0.2551, 0.9107], ["In", 0.6734, 0.3607, 0.66], ["O", 0.9744, 0.8482, 0.8454], ["Ba", 0.1978, 0.9003, 0.8738], ["In", 0.8336, 0.3321, 0.9429], ["O", 0.8129, 0.0417, 0.6369], ["O", 0.3333, 0.6634, 0.9659], ["O", 0.8355, 0.6612, 0.9659], ["O", 0.6809, 0.7592, 0.6571], ["O", 0.5015, 0.9923, 0.9659], ["In", 0.4455, 0.6963, 0.8788], ["Ba", 0.1645, 0.3739, 0.943], ["Ba", 0.3716, 0.3953, 0.6269], ["O", 0.2019, 0.1186, 0.731], ["O", 0.4815, 0.4982, 0.9665], ["O", 0.3376, 0.6503, 0.5899], ["O", 0.1228, 0.335, 0.7193], ["O", 0.3223, 0.7444, 0.854], ["Ba", 0.7674, 0.8957, 0.8297], ["O", 0.8074, 0.5447, 0.6375], ["In", 0.0058, 0.1691, 0.6125], ["O", 0.15, 0.6294, 0.7798], ["In", 0.6517, 0.9261, 0.672], ["In", 0.7281, 0.4469, 0.6003], ["In", 0.6978, 0.7276, 0.7672], ["O", 0.5536, 0.4871, 0.5879], ["O", 0.532, 0.3594, 0.8801], ["O", 0.4708, 0.8266, 0.6986], ["O", 0.0067, 0.4986, 0.9665]]}, "definitions": "The barrier for holes is the channel's valence edge less the insulator's, and that for electrons is the insulator's conduction edge less the channel's. By our own rule, the glass's valence edge passes over one filled level for every 20 anions, which in oxides usually puts it 0.2 to 0.7 eV under the highest, and with nitrogen can put it further. Its conduction edge passes over up to as many empty levels that are spread over fewer than ten atoms.", "notes_on_the_results": {"known_limit": "Against 12 measured cases on GaN and SiC, ten of this method's conduction edges were within about 0.8 eV, as often high as low. MgO's was about 3 eV too low, and that of an oxide of Al and Ti 1.5 eV too high. So a change in the barrier for electrons between insulators was no better than predicting none. "}, "run_times": ["r²SCAN and HSE06 on the channel's crystal (8 atoms): 8 s on 16 vCPUs (Intel Xeon).", "melt, quench and vibrations of the glass with PET-MAD, 6 runs (99 atoms): 1,519 to 2,910 s each on 4 vCPUs (AMD EPYC).", "r²SCAN relaxation of the glass in the DFT code, 6 runs (99 atoms): 321 to 1,071 s each on 16 vCPUs (AMD EPYC, Intel Xeon).", "levels of the glass in the DFT code, once with HSE06 and twice with dielectric-dependent PBE0, 6 runs (99 atoms): 305 to 490 s each on 16 vCPUs (AMD EPYC).", "melt and quench of the insulator on the channel with PET-MAD, 10 runs (279 atoms): 739 to 1,458 s each on 16 vCPUs (AMD EPYC, Intel Xeon).", "r²SCAN relaxation of the stack in the DFT code, 10 runs (375 atoms): 306 to 617 s each on 16 vCPUs (AMD EPYC, Intel Xeon)."]}